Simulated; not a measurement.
{"material": "amorphous Y₀.₆Ga₀.₄O₁.₅ on Ge", "family": "amorphous insulators on silicon, germanium and other cubic channels", "design": {"channel": "Ge", "host": "Y", "guest": "Ga", "share": 0.4, "nitrogen": 0}, "what": "one cell of amorphous Y₀.₆Ga₀.₄O₁.₅", "formula": "Ga17Y25O63", "method": "Quenched from the melt with the learned potential PET-MAD, which also gave the vibrations, and relaxed with its cell in r²SCAN (our DFT code). The gap with vibrations is from one snapshot, so its difference from the gap at rest is noisy. A gap is at Γ. It passes over one filled level for every 20 anions, and up to as many empty ones that are spread over fewer than ten atoms. The optical permittivity is from r²SCAN in VASP.", "check_against_measurements": {"summary": "This method failed its check, against internal photoemission from one group on 12 channels and photoemission from seven groups on silicon. Between channels, a change in the insulator's conduction edge over the channel's valence edge was 0.68 eV off (root mean square), where 0.5 was allowed and predicting no change gives 0.70. A change of insulator was 0.69 eV off for electrons, against 0.64, and 0.87 for holes, against 0.92. Without silica, both were about twice as far off as predicting no change. Against internal photoemission, the conduction edges of insulators other than silica lay 0.5 eV too low on silicon, on average, and 0.5 eV too high on germanium. Barriers for holes were 0.7 eV too high on average, and Al₂O₃'s and HfO₂'s on silicon 0.9 to 2.3 eV too high. Nine of the alloy channels weren't compared, SiGe among them. The channel's gap, which the barrier for electrons subtracts, is unchecked, as are the density, the permittivity and the bonds.", "properties": {}}, "caveats": ["By our own rule, a cell is partly crystallised if its cations' strongest Bragg peak is over half a perfect crystal's. Glassy ones have 0.15 to 0.4 of it, and some lie between.", "The hybrid's gaps of these glasses can miss those of real films by about 2 eV either way. Silica's is 9.9 eV against a measured 8.9 (Afanas'ev and Stesmans, 2000)."], "quench_ps": 13.8, "partly_crystallised": false, "density_g_cm3": 4.949, "optical_permittivity_zz": 3.559, "gap_ev": {"r2scan": 3.648, "hse06": 4.687, "dielectric_dependent_pbe0": 5.713, "dielectric_dependent_pbe0_with_vibrations": 5.316}, "cations": {"Ga": {"anions_around": 4.235, "median_bond_angstrom": 1.862}, "Y": {"anions_around": 6.44, "median_bond_angstrom": 2.307}}, "largest_force_left_ev_angstrom": 0.025, "structure_from_learned_potential": {"lattice_angstrom": [[11.412, 0.0, 0.0], [0.0, 11.412, 0.0], [0.0, 0.0, 11.412]], "sites_fractional": [["O", 0.4657, 0.391, 0.5539], ["Ga", 0.2471, 0.1959, 0.1527], ["Y", 0.006, 0.5955, 0.2153], ["Y", 0.673, 0.4686, 0.2107], ["Ga", 0.6751, 0.4272, 0.762], ["Ga", 0.9124, 0.431, 0.4476], ["O", 0.1578, 0.1071, 0.2581], ["O", 0.5163, 0.3971, 0.8111], ["O", 0.7341, 0.107, 0.3333], ["O", 0.9681, 0.8991, 0.6462], ["O", 0.7766, 0.5245, 0.8418], ["O", 0.0465, 0.4786, 0.3742], ["Y", 0.0173, 0.9052, 0.2665], ["Y", 0.8724, 0.167, 0.1923], ["O", 0.4964, 0.6552, 0.4931], ["Y", 0.7855, 0.8894, 0.6864], ["Ga", 0.3857, 0.0597, 0.9817], ["Y", 0.4232, 0.323, 0.378], ["Ga", 0.2239, 0.7312, 0.2961], ["Ga", 0.2923, 0.4763, 0.1532], ["O", 0.1255, 0.1913, 0.5265], ["O", 0.2383, 0.1278, 0.0085], ["O", 0.1229, 0.056, 0.7633], ["O", 0.385, 0.994, 0.8325], ["O", 0.6199, 0.5611, 0.6697], ["Ga", 0.5575, 0.0048, 0.4743], ["Y", 0.909, 0.619, 0.7343], ["O", 0.9553, 0.0182, 0.408], ["O", 0.2123, 0.3452, 0.2012], ["Y", 0.6565, 0.6813, 0.8881], ["O", 0.9531, 0.0151, 0.116], ["O", 0.3258, 0.4665, 0.994], ["Y", 0.6357, 0.8341, 0.2105], ["O", 0.4998, 0.1617, 0.021], ["O", 0.5428, 0.1654, 0.495], ["Y", 0.8554, 0.3956, 0.9871], ["O", 0.3335, 0.1757, 0.6669], ["Y", 0.5129, 0.2446, 0.6779], ["Y", 0.3601, 0.7489, 0.0423], ["O", 0.1803, 0.3968, 0.6959], ["O", 0.602, 0.097, 0.7679], ["O", 0.835, 0.0505, 0.8626], ["O", 0.7286, 0.2596, 0.1086], ["Y", 0.9976, 0.0758, 0.5973], ["Y", 0.3314, 0.9726, 0.255], ["O", 0.2492, 0.886, 0.6635], ["O", 0.0639, 0.7292, 0.3377], ["O", 0.9693, 0.754, 0.1071], ["O", 0.8561, 0.4918, 0.1548], ["Y", 0.72, 0.2557, 0.4586], ["Y", 0.3487, 0.7856, 0.5438], ["O", 0.6909, 0.9115, 0.5003], ["O", 0.4234, 0.4824, 0.2555], ["O", 0.8062, 0.1025, 0.6031], ["Y", 0.582, 0.1431, 0.2068], ["Ga", 0.5208, 0.9574, 0.7467], ["O", 0.019, 0.4748, 0.8596], ["Ga", 0.7992, 0.189, 0.7395], ["Y", 0.1628, 0.541, 0.5292], ["O", 0.3265, 0.5989, 0.6619], ["O", 0.042, 0.9098, 0.9334], ["O", 0.9633, 0.2281, 0.749], ["Y", 0.6907, 0.6392, 0.4915], ["O", 0.702, 0.3125, 0.6462], ["O", 0.6157, 0.4926, 0.0318], ["O", 0.6159, 0.8381, 0.7809], ["O", 0.4124, 0.9304, 0.0757], ["O", 0.8473, 0.7695, 0.8402], ["O", 0.6902, 0.7699, 0.0464], ["O", 0.8147, 0.7125, 0.6018], ["Ga", 0.2349, 0.2801, 0.5983], ["Y", 0.0962, 0.8414, 0.7625], ["Ga", 0.4686, 0.5381, 0.6179], ["Y", 0.2155, 0.5553, 0.8265], ["O", 0.6015, 0.3148, 0.3109], ["O", 0.8128, 0.857, 0.283], ["O", 0.4064, 0.7441, 0.2304], ["O", 0.9694, 0.2523, 0.0441], ["O", 0.9612, 0.4587, 0.6025], ["O", 0.4666, 0.9392, 0.5922], ["O", 0.1986, 0.7237, 0.9272], ["O", 0.7477, 0.2911, 0.8591], ["O", 0.521, 0.9723, 0.3176], ["Ga", 0.2734, 0.0348, 0.719], ["Ga", 0.021, 0.3739, 0.7329], ["Ga", 0.4541, 0.6267, 0.3322], ["Y", 0.6757, 0.137, 0.9535], ["O", 0.3858, 0.1718, 0.2462], ["O", 0.2656, 0.8668, 0.3924], ["O", 0.7609, 0.4703, 0.4247], ["O", 0.1001, 0.6512, 0.6963], ["O", 0.698, 0.0114, 0.1018], ["O", 0.9095, 0.2793, 0.3787], ["Ga", 0.1021, 0.8013, 0.0332], ["Ga", 0.8013, 0.9716, 0.3974], ["O", 0.4622, 0.646, 0.9169], ["O", 0.6206, 0.6442, 0.296], ["Ga", 0.4818, 0.482, 0.9476], ["Y", 0.1058, 0.2716, 0.3571], ["Y", 0.0318, 0.1052, 0.9343], ["Y", 0.8439, 0.8869, 0.0073], ["O", 0.2869, 0.6324, 0.413], ["O", 0.2019, 0.6096, 0.1667], ["O", 0.248, 0.3691, 0.4612], ["O", 0.1954, 0.8497, 0.1592]]}, "structure_after_r2scan": {"lattice_angstrom": [[11.933, 0.221, -0.261], [0.221, 11.184, -0.136], [-0.261, -0.136, 11.114]], "sites_fractional": [["O", 0.4594, 0.3928, 0.5562], ["Ga", 0.2555, 0.1948, 0.1545], ["Y", 0.9259, 0.6589, 0.2536], ["Y", 0.6765, 0.4497, 0.211], ["Ga", 0.6772, 0.4247, 0.775], ["Ga", 0.9042, 0.429, 0.4534], ["O", 0.1648, 0.1209, 0.2601], ["O", 0.5273, 0.3872, 0.8205], ["O", 0.7373, 0.0926, 0.3394], ["O", 0.9646, 0.9022, 0.6551], ["O", 0.7809, 0.5282, 0.8465], ["O", 0.0246, 0.4979, 0.3876], ["Y", 0.0761, 0.9501, 0.2875], ["Y", 0.8608, 0.1544, 0.1975], ["O", 0.4884, 0.6529, 0.4973], ["Y", 0.7884, 0.8972, 0.6949], ["Ga", 0.3924, 0.0576, 0.9778], ["Y", 0.4229, 0.3191, 0.3777], ["Ga", 0.2142, 0.7288, 0.2835], ["Ga", 0.295, 0.4771, 0.1442], ["O", 0.1052, 0.1997, 0.5098], ["O", 0.2479, 0.1219, 0.0069], ["O", 0.1295, 0.059, 0.766], ["O", 0.3912, 0.9995, 0.8202], ["O", 0.6085, 0.5621, 0.6852], ["Ga", 0.5683, 0.9993, 0.4731], ["Y", 0.9095, 0.6205, 0.7428], ["O", 0.9482, 0.0027, 0.41], ["O", 0.2135, 0.3512, 0.186], ["Y", 0.6562, 0.6842, 0.8849], ["O", 0.9665, 0.0042, 0.1331], ["O", 0.3333, 0.4748, 0.9826], ["Y", 0.6242, 0.8026, 0.2126], ["O", 0.5078, 0.1518, 0.0207], ["O", 0.5474, 0.1623, 0.4932], ["Y", 0.8807, 0.4094, 0.995], ["O", 0.3288, 0.1766, 0.6505], ["Y", 0.5086, 0.2421, 0.6761], ["Y", 0.3536, 0.7388, 0.0347], ["O", 0.1678, 0.3943, 0.6855], ["O", 0.6026, 0.0934, 0.7654], ["O", 0.8344, 0.0548, 0.8621], ["O", 0.7207, 0.2664, 0.1221], ["Y", 0.9955, 0.0788, 0.5967], ["Y", 0.3561, 0.9589, 0.246], ["O", 0.2446, 0.891, 0.6508], ["O", 0.0694, 0.7512, 0.3316], ["O", 0.9717, 0.7319, 0.0873], ["O", 0.8475, 0.5021, 0.1643], ["Y", 0.7204, 0.2507, 0.466], ["Y", 0.3476, 0.7927, 0.5338], ["O", 0.6984, 0.908, 0.504], ["O", 0.4186, 0.4768, 0.2557], ["O", 0.8143, 0.1107, 0.6033], ["Y", 0.5878, 0.1369, 0.2094], ["Ga", 0.5221, 0.9569, 0.7394], ["O", 0.0258, 0.4741, 0.8665], ["Ga", 0.8092, 0.1935, 0.7486], ["Y", 0.1655, 0.5521, 0.5213], ["O", 0.3196, 0.5963, 0.6634], ["O", 0.0376, 0.9056, 0.9299], ["O", 0.9673, 0.225, 0.7645], ["Y", 0.679, 0.6313, 0.5078], ["O", 0.6923, 0.3069, 0.6551], ["O", 0.6088, 0.508, 0.0392], ["O", 0.6196, 0.8365, 0.7686], ["O", 0.4167, 0.9197, 0.0639], ["O", 0.8364, 0.773, 0.8446], ["O", 0.6995, 0.7746, 0.0493], ["O", 0.8132, 0.706, 0.6026], ["Ga", 0.2223, 0.2763, 0.5812], ["Y", 0.1061, 0.8415, 0.757], ["Ga", 0.4619, 0.5421, 0.6257], ["Y", 0.209, 0.5474, 0.8227], ["O", 0.5946, 0.3086, 0.317], ["O", 0.8003, 0.8092, 0.2962], ["O", 0.4253, 0.7517, 0.2295], ["O", 0.9682, 0.2476, 0.0634], ["O", 0.9306, 0.4452, 0.6183], ["O", 0.4692, 0.9365, 0.5778], ["O", 0.1952, 0.7236, 0.9167], ["O", 0.7627, 0.2986, 0.8732], ["O", 0.5358, 0.9638, 0.3098], ["Ga", 0.2713, 0.0412, 0.7148], ["Ga", 0.0214, 0.3697, 0.7335], ["Ga", 0.4537, 0.6225, 0.33], ["Y", 0.6771, 0.1486, 0.9528], ["O", 0.3915, 0.1618, 0.2438], ["O", 0.2606, 0.8791, 0.3793], ["O", 0.755, 0.4641, 0.4299], ["O", 0.0928, 0.6474, 0.688], ["O", 0.7249, 0.0268, 0.0989], ["O", 0.9057, 0.2789, 0.3706], ["Ga", 0.0988, 0.7913, 0.0335], ["Ga", 0.8055, 0.9472, 0.394], ["O", 0.4661, 0.6548, 0.9074], ["O", 0.6144, 0.6296, 0.3062], ["Ga", 0.4839, 0.4909, 0.9448], ["Y", 0.0938, 0.2964, 0.3349], ["Y", 0.0328, 0.1017, 0.9401], ["Y", 0.8486, 0.8849, 0.0146], ["O", 0.2839, 0.6384, 0.4067], ["O", 0.2295, 0.6257, 0.1488], ["O", 0.2418, 0.3699, 0.4479], ["O", 0.2003, 0.8546, 0.1493]]}, "run_times": ["r²SCAN and HSE06 on the channel's crystal in our DFT code (8 atoms): 44 s on 16 vCPUs (Intel Xeon).", "melt, quench and vibrations of the glass with PET-MAD, 6 runs (105 atoms): 2,072 to 2,583 s each on 4 vCPUs (AMD EPYC).", "r²SCAN relaxation of the glass in our DFT code, 6 runs (105 atoms): 153 to 570 s each on 16 vCPUs (AMD EPYC, Intel Xeon).", "levels of the glass in our DFT code, once with HSE06 and twice with dielectric-dependent PBE0, 6 runs (105 atoms): 259 to 563 s each on 16 vCPUs (AMD EPYC, Intel Xeon).", "melt and quench of the insulator on the channel with PET-MAD, 10 runs (234 atoms): 1,064 to 2,291 s each on 16 vCPUs (AMD EPYC).", "r²SCAN relaxation of the stack in our DFT code, 10 runs (234 atoms): 254 to 407 s each on 16 vCPUs (AMD EPYC, Intel Xeon)."]}